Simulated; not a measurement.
{"conductor": "NiAl (CsCl type)", "boundary": "Σ5 (310)[001] symmetric tilt boundary", "disorientation_deg": 36.9, "guest": "Mo in place of Al", "series": ["The resistance that guests add to the Σ5 (310)[001] symmetric tilt boundary of NiAl (CsCl type)", "The resistance that Mo adds to conductors' grain boundaries"], "method": "Landauer transmission at zero bias between two semi-infinite perfect crystals, from plane-wave PAW DFT in our DFT code, in r²SCAN, PBEsol and LAK (the meta-GGA of Lebeda, Aschebrock and Kümmel), all on one structure. The junction's potential comes from a slab of 110 atoms, with about 15 Å or more of each crystal, k-points that span 38 Å or more, a Gaussian smearing of 0.1 eV and no search for lower electronic states. Each crystal's potential comes from a bulk run of its own. The plane waves fade out smoothly around 480 eV in r²SCAN, 360 eV in PBEsol and 570 eV in LAK. The conductance per area, G, is averaged over the electrons' energies at 300 K, with the atoms at rest, and is summed over 907 inequivalent k-points in r²SCAN, which the program refined. With G₁ and G₂ the perfect crystals' ballistic conductances, the specific resistance is 1/G − (1/G₁ + 1/G₂)/2, a formula that takes the arriving electrons' directions to be randomised. 1 fΩ m² is 10⁻¹⁵ Ω m². Those sizes and methods are of the cell with 3.86 guests per nm². The clean boundary has the same cutoffs, in its own repeat.", "structure_found_by": "The clean boundary is flat, ordered and at 0 K. 664 trials on interatomic potentials, ranked by the learned potential PET-MAD, proposed its forms, at the crystal's own composition. r²SCAN relaxed the best in a periodic bicrystal, whose boundaries are about 13 Å apart, and this is the lowest that ended soundly, or the simplest that ties with it. It was then set between two perfect crystals at r²SCAN's lattice, which were held at the offset of that bicrystal's grains, and r²SCAN relaxed the 19 Å between them again, in a slab with about 7 Å or more of each. At 1.29 guests per nm², a learned potential proposed the guest's sites, r²SCAN relaxed 4 of them, and the lowest sound one was taken. Each denser cell starts from that site in a smaller repeat, with no new search, so it needn't be the lowest form at its coverage, and whether it would form wasn't calculated. Every cell was relaxed as a bicrystal with guests at one of its two boundaries, whose grains could part and slide, and then between perfect crystals as the clean one was. The guests are an ordered array, and not a random one. The dilute guest had no moment over 0.1 μB, so no cell has spin.", "tests": "On 15 ordered grain boundaries in 11 conductors, 25 Å of each crystal in the slab changed the resistance by at most 0.5%. Relaxing a region about 10 Å thicker around each of those boundaries changed its resistance by at most 2%. As a second code, SIESTA with TBtrans repeated 200 of our smaller ordered boundaries in PBEsol, on the same structures and by the same formula. Of those, 95 had a guest, and 183 were drawn at random. It gave no result on 2 more. Our DFT code's whole resistance differed from SIESTA's by a median 1.3%, and by at most 20%. In seven null tests, in which the guest was the host's own atom in a shaken supercell, the resistance came within 1.5% of the clean boundary's, and our margin for a real change is twice that. Without the refined run, what the guests add in the main method moved by a median 0.2% of the clean boundary's resistance, and by at most 3%, in 51 cells of 19 cases. A null test at copper's coherent twin was then 3.6% off, so without that run the margin is 7% at a boundary that reflects under a tenth.", "lab_check": "We found no usable measurement of what a known amount of an impurity adds to a boundary's resistance. On elemental metals' clean boundaries this method missed its lab check, as in earlier studies, since real polycrystals resisted up to several times as much.", "the_dilute_site": {"about": "In r²SCAN, PBEsol and RPBE, on r²SCAN's structures, scaled to each method's lattice, at a fixed length and at 0 K. A negative energy favours the boundary over the guest's lowest such site in the bulk. In 20 tests, twice the area moved such an energy by about 0.04 eV on average (3 to 6% of the mean size), and by 0.2 eV at most. The lab check above isn't of these energies.", "sort": "in place of Al", "distance_from_the_boundary's_plane_A": 0.0, "segregation_energy_eV": {"r²SCAN": -0.45, "PBEsol": -0.39, "RPBE": -0.36}}, "by_coverage": [{"guests_per_nm2": 1.29, "guests'_spacing_along_their_rows_and_between_those_A": [8.6, 9.0], "doubts": ["Some of these results are doubtful; see the notes after them."], "results": {"r²SCAN": {"specific_resistance_fOhm_m2": 0.827, "conductance_per_fOhm_m2": 0.5472, "perfect_crystal's_ballistic_conductance_per_fOhm_m2": 1.0, "percent_of_channels_reflected": 45.3, "program's_estimate_of_the_k_sum's_error_in_the_conductance_percent": 0.8}, "PBEsol": {"specific_resistance_fOhm_m2": 0.831, "conductance_per_fOhm_m2": 0.5479, "perfect_crystal's_ballistic_conductance_per_fOhm_m2": 1.01, "percent_of_channels_reflected": 45.5, "program's_estimate_of_the_k_sum's_error_in_the_conductance_percent": 0.9}, "LAK": {"specific_resistance_fOhm_m2": 0.84, "conductance_per_fOhm_m2": 0.543, "perfect_crystal's_ballistic_conductance_per_fOhm_m2": 0.998, "percent_of_channels_reflected": 45.6, "program's_estimate_of_the_k_sum's_error_in_the_conductance_percent": 0.9}}, "clean_boundary's_specific_resistance_fOhm_m2": {"r²SCAN": 0.575, "PBEsol": 0.556, "LAK": 0.595}, "added_resistance_fOhm_m2": {"r²SCAN": 0.253, "PBEsol": 0.275, "LAK": 0.245}, "added_as_percent_of_the_clean": {"r²SCAN": 44, "PBEsol": 49, "LAK": 41}, "agreement": "All 3 methods with a value have it raise the resistance, by 41% to 49%.", "in_r²SCAN": {"guest's_neighbours_within_1.25_times_its_shortest_bonds_A": {"Ni": [2.6, 2.6, 2.6, 2.6, 2.68, 2.68, 2.68, 2.68], "Al": [2.77, 2.77, 2.86, 2.86, 3.12, 3.12]}, "widening_over_the_clean_boundary_A": 0.02, "grains'_slide_from_the_start_A": 0.0, "largest_change_in_a_distance_under_3.5_A_from_the_start_A": 0.01, "guest's_Bader_charge_e": "left out, as the program doubted its basins"}, "notes_on_the_results": {"doubts": ["In r²SCAN and PBEsol and LAK this cell or the clean one lacks the second, refined self-consistent run, so their difference is less sure."]}}, {"guests_per_nm2": 3.86, "guests'_spacing_along_their_rows_and_between_those_A": [2.9, 9.0], "doubts": ["Some of these results are doubtful; see the notes after them."], "results": {"r²SCAN": {"specific_resistance_fOhm_m2": 1.07, "conductance_per_fOhm_m2": 0.4838, "perfect_crystal's_ballistic_conductance_per_fOhm_m2": 1.0, "percent_of_channels_reflected": 51.6, "program's_estimate_of_the_k_sum's_error_in_the_conductance_percent": 0.7}, "PBEsol": {"specific_resistance_fOhm_m2": 1.05, "conductance_per_fOhm_m2": 0.4898, "perfect_crystal's_ballistic_conductance_per_fOhm_m2": 1.01, "percent_of_channels_reflected": 51.3, "program's_estimate_of_the_k_sum's_error_in_the_conductance_percent": 0.7}, "LAK": {"specific_resistance_fOhm_m2": 1.11, "conductance_per_fOhm_m2": 0.4741, "perfect_crystal's_ballistic_conductance_per_fOhm_m2": 0.997, "percent_of_channels_reflected": 52.5, "program's_estimate_of_the_k_sum's_error_in_the_conductance_percent": 0.7}}, "clean_boundary's_specific_resistance_fOhm_m2": {"r²SCAN": 0.575, "PBEsol": 0.556, "LAK": 0.595}, "added_resistance_fOhm_m2": {"r²SCAN": 0.492, "PBEsol": 0.491, "LAK": 0.511}, "added_as_percent_of_the_clean": {"r²SCAN": 86, "PBEsol": 88, "LAK": 86}, "agreement": "All 3 methods with a value have it raise the resistance, by 86% to 88%.", "in_r²SCAN": {"guest's_neighbours_within_1.25_times_its_shortest_bonds_A": {"Ni": [2.64, 2.64, 2.64, 2.64, 2.67, 2.67, 2.67, 2.67], "Al": [2.78, 2.78, 3.15, 3.15], "Mo": [2.86, 2.86]}, "widening_over_the_clean_boundary_A": 0.07, "grains'_slide_from_the_start_A": 0.01, "largest_change_in_a_distance_under_3.5_A_from_the_start_A": 0.06, "guest's_Bader_charge_e": "left out, as the program doubted its basins"}, "notes_on_the_results": {"doubts": ["In r²SCAN and PBEsol and LAK this cell or the clean one lacks the second, refined self-consistent run, so their difference is less sure."]}}], "the_boundary": {"about": "In r²SCAN, for the clean boundary in the periodic bicrystal. A bond joins unlike atoms within 3.1 Å. An atom is disturbed if its neighbours lie, as a root mean square, over a tenth of the shortest bond from their places in either grain.", "lattice_constants_A": [2.864, 2.864, 2.864], "energy_J_m2": 1.22, "excess_volume_A3_per_A2": 0.39, "repeat's_area_A2": 25.9, "the_boundary's_plane_is": "a mirror", "disturbed_atoms_per_nm2": 38.6, "net_bonds_missing_per_nm2": 15.4, "shortest_distances_A": {"bicrystal": {"Al–Al": 2.55, "Al–Ni": 2.41, "Ni–Ni": 2.36}, "bulk": {"Al–Al": 2.86, "Al–Ni": 2.48, "Ni–Ni": 2.86}}}, "structure_at_3.86_guests_per_nm2": {"guest's_place_among_the_atoms_between_counted_from_0": 20, "repeat_in_the_plane_A": [[2.8638, 0.0, 0.0], [0.0, 9.056, 0.0]], "lower_crystal": {"fills_the_heights_below_A": 3.372, "vectors_A": [[2.8638, 0.0, 0.0], [0.0, 9.056, 0.0], [0.0, -2.7168, 0.9056]], "atoms_A": [["Ni", 0.001, 5.434, 4.73], ["Al", 1.433, 4.529, 6.541]]}, "atoms_between_A": [["Al", 1.433, 3.616, 3.835], ["Ni", 0.001, 8.155, 3.806], ["Al", 1.433, 0.907, 4.737], ["Ni", 0.001, 5.438, 4.717], ["Al", 1.433, 7.259, 5.623], ["Ni", 0.001, 2.708, 5.668], ["Al", 1.433, 4.535, 6.528], ["Ni", 0.001, 0.006, 6.557], ["Ni", 0.001, 6.359, 7.419], ["Al", 1.433, 1.794, 7.482], ["Ni", 0.001, 3.621, 8.335], ["Al", 1.433, 8.157, 8.36], ["Al", 1.433, 5.449, 9.215], ["Ni", 0.001, 0.865, 9.334], ["Al", 1.433, 2.704, 10.155], ["Ni", 0.001, 7.288, 10.16], ["Ni", 0.001, 4.466, 10.991], ["Al", 1.433, -0.001, 11.246], ["Al", 1.433, 6.288, 11.86], ["Ni", 0.001, 1.905, 11.9], ["Mo", 1.433, 3.802, 13.11], ["Ni", 0.001, 8.114, 13.111], ["Ni", 0.001, 1.904, 14.32], ["Al", 1.433, 6.287, 14.36], ["Al", 1.433, -0.002, 14.975], ["Ni", 0.001, 4.465, 15.229], ["Ni", 0.001, 7.287, 16.061], ["Al", 1.433, 2.704, 16.065], ["Ni", 0.001, 0.865, 16.887], ["Al", 1.433, 5.448, 17.005], ["Al", 1.433, 8.157, 17.861], ["Ni", 0.001, 3.62, 17.886], ["Al", 1.433, 1.793, 18.739], ["Ni", 0.001, 6.358, 18.802], ["Ni", 0.001, 0.005, 19.664], ["Al", 1.433, 4.534, 19.693], ["Al", 1.433, 7.258, 20.598], ["Ni", 0.001, 2.707, 20.553], ["Al", 1.433, 0.907, 21.484], ["Ni", 0.001, 5.437, 21.504], ["Al", 1.433, 3.615, 22.386], ["Ni", 0.001, 8.154, 22.415]], "upper_crystal": {"fills_the_heights_above_A": 22.849, "vectors_A": [[-2.8638, 0.0, 0.0], [0.0, -9.056, 0.0], [0.0, 2.7168, 0.9056]], "atoms_A": [["Ni", 2.865, 3.622, 17.868], ["Al", 1.433, 4.528, 19.68]]}}, "run_times": ["r²SCAN relaxation between two leads, in our DFT code (74 atoms): 13 s on one H200.", "r²SCAN relaxation of a bicrystal and its third vector, in our DFT code (168 atoms): 82 s on 32 vCPUs (AMD EPYC).", "r²SCAN relaxation of a bicrystal and its third vector, in our DFT code (168 atoms): 9 s on one H200.", "r²SCAN relaxation between two leads, in our DFT code, 2 runs (74 to 222 atoms): 143 to 825 s each on 32 vCPUs (Intel Xeon).", "r²SCAN transmission in our DFT code (330 atoms): 247 s on one H100.", "PBEsol transmission in our DFT code (330 atoms): 186 s on one H100.", "LAK transmission in our DFT code (330 atoms): 345 s on one H100.", "r²SCAN transmission in our DFT code, 2 runs (110 atoms): 701 to 934 s each on 32 vCPUs (Intel Xeon).", "PBEsol transmission in our DFT code, 2 runs (110 atoms): 634 to 673 s each on 32 vCPUs (AMD EPYC, Intel Xeon).", "LAK transmission in our DFT code, 2 runs (110 atoms): 536 to 967 s each on 32 vCPUs (AMD EPYC).", "r²SCAN relaxation of a bicrystal and its third vector, in our DFT code, 2 runs (56 atoms): 21 to 143 s each on 16 vCPUs (AMD EPYC, AMD EPYC 9755)."]}